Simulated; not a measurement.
{"formula": "YRh3Si7", "space_group": "R-3c", "property": "optical response and colour of a metal", "method": {"name": "r²SCAN", "program": "dft", "known_error": "In our tests on 21 metals, its reflectance near 633 nm missed the measured one by 4 percentage points in the median, but by 19 to 28 in copper, TiN and AuAl₂, and in an earlier test by 38 in VN."}, "notes": ["The spectrum is that of independent particles, without local fields or spin–orbit coupling. The free electrons' damping isn't calculated, but taken as 0.1 eV. The transitions between bands are smeared by 0.1 eV, and their lifetimes, which would smooth peaks and dips, are left out.", "A reflectance is a flat surface's at normal incidence, and the colour is that of its mirror reflection in daylight. They and ε are means over polarisations. The film is free-standing and has that mean ε, and the sunlight is AM1.5G. The sphere is far smaller than the wavelength, and a value for a range is a mean over photon energy. The dip is the lowest clear local minimum from 390 to 750 nm, and its place is only rough.", "The lowest plasmon is taken as the first energy at which ε₁ rises through zero with an ε₂ under 2, or under 5 if that zero is sharp. The strongest peak of energy loss can lie far higher. Over 8 eV ε₁ often grazes zero, so the plasmon can be many eV wide, and another zero could have counted. Its energy hasn't been tested against measurement."], "values": {"unscreened_plasma_energy_of_free_electrons_eV": 1.58, "least_unscreened_plasma_energy_over_polarisations_eV": 1.02, "polarisation_of_plasmon_and_onset": "across c", "lowest_plasmon_eV": 19.3, "interband_onset_eV": 0.32, "reflectance_percent": {"450 nm": 50, "550 nm": 48, "633 nm": 47, "650 nm": 48}, "permittivity_at_633_nm": {"ε1": 16, "ε2": 18}, "dip_in_reflectance": {"wavelength_nm": 630, "reflectance_percent": 47}, "interband_ε2": {"0.5 eV": 8.9, "0.75 eV": 9.0, "1 eV": 15, "1.25 eV": 21, "1.5 eV": 22, "2 eV": 18, "3 eV": 23, "5 eV": 16}, "colour_CIELAB": {"L*": 75, "a*": 0, "b*": -2, "C*": 2}, "sunlight_absorbed_by_an_opaque_piece_percent": 50, "daylight_through_a_10_nm_film_percent": 21, "width_of_hyperbolic_range_eV": 0.0, "absorption_of_a_small_sphere_in_water_um2_per_um3": {"400 to 700 nm": 7.6, "700 to 1350 nm": 2.6}, "mean_interband_ε2_from_800_to_2500_nm": 16}, "structure": {"cell": {"a": 7.594, "c": 19.873}, "sites": [["Y", "6b", 0, 0, 0], ["Rh", "18e", 0.3203, 0, 0.25], ["Si", "6a", 0, 0, 0.25], ["Si", "36f", 0.0114, 0.2008, 0.1374]], "relaxed_in": "r²SCAN", "starting_structure": "a calculated one from the Alexandria database"}, "ground_state": {"method": "r²SCAN", "program": "dft", "energy_above_hull_meV_per_atom": 5, "magnetic_order": "none"}, "notes_on_the_results": {"notes": ["The free electrons' plasma energy is 1.58 eV (1.8 across c and 1.0 along c). The plasmon is given for light polarised across c, where the crystal conducts best. That polarisation's ε₁ first rises through zero at 0.30 eV, but with an ε₂ of 12 that is too damped to count as a plasmon. The lowest zero that is sharp, or has little loss, is the plasmon at 19.30 eV.", "Up to 8 eV, the mean ε₂ of the transitions between bands has local peaks of 22 at 1.4 eV and 24 at 3.0 eV. For light polarised across c, the ε₂ of the transitions between bands first reaches 1 at 0.32 eV. A clear window, in which it stays under 1 just above the plasmon, is looked for only where the plasmon lies under 5 eV.", "The absorption of a small sphere of it in water has no strong, clear peak between 0.5 and 5 eV, but rises to 34 μm² per μm³ by 5 eV. The sphere's plasmon needs ε₁ near −3.5 and a small ε₂.", "From 3.86 eV to 4.50 eV, ε₁ is negative for one polarisation and positive for another, and that is the widest of several such stretches. But to count as hyperbolic it has to be larger in size than ε₂ in both, and no such range is 0.05 eV wide. Within that stretch it comes nearest at 4.16 eV, where ε is 4.1 + 16i across c and −2.2 + 16i along c."]}, "run_times": {"this_property": ["r²SCAN single point with independent-particle optics (22 atoms, 6×6×6 k-mesh, 232 bands, k·p interpolation between the k-points): 57 s on 16 vCPUs (AMD EPYC)."]}}